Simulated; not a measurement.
{"material": "amorphous La₇₃Hf₂₇ oxynitride with 6% N", "nominal_atomic_percent": {"Hf": 10.44, "La": 28.21, "N": 3.68, "O": 57.67}, "how_its_cells_were_made": "The learned potential PET-MAD-S 1.6 cooled 6 melts of about 99 atoms (starting temperature 4200 to 4500 K) at 93 to 290 K/ps, with its pressure corrected to DFT's, to 45% of their starting temperature, and then to 300 K in a few ps. VASP, in r²SCAN+rVV10 without spin, then relaxed each glass's atoms and volume at 0 K. Springs kept the hot anions from pairing. So fast a quench leaves more disorder than a real glass has, and the composition may really crystallise or unmix.", "cell": "Number 1 of 6. One cell's values scatter about the glass's.", "atoms_in_the_cell": {"Hf": 11, "La": 28, "N": 4, "O": 58}, "structure": {"method": "A learned potential's quench, last relaxed in r²SCAN+rVV10 by our DFT code.", "cubic_cell_side_angstrom": 11.835, "positions_angstrom": {"Hf": [[5.74, 6.46, 1.27], [4.02, 3.34, 6.26], [11.15, 1.2, 11.23], [5.57, 2.26, 8.67], [8.16, 10.51, 0.5], [9.01, 6.97, 11.03], [7.42, 0.05, 3.09], [6.92, 3.19, 4.28], [3.07, 5.69, 8.28], [3.43, 5.75, 3.95], [11.29, 10.01, 6.43]], "La": [[11.78, 4.38, 10.66], [0.73, 2.94, 2.15], [10.06, 2.12, 5.67], [2.65, 6.81, 0.11], [0.9, 4.4, 5.73], [5.98, 5.67, 9.86], [2.02, 0.14, 5.62], [3.03, 8.8, 6.52], [0.01, 7.12, 8.75], [3.43, 3.27, 11.45], [4.9, 9.3, 3.27], [5.96, 6.18, 6.24], [5.85, 11.33, 6.4], [8.57, 11.72, 9.12], [8.48, 8.34, 7.89], [8.78, 3.76, 8.48], [11.26, 9.33, 11.58], [7.14, 3.12, 0.52], [5.35, 9.18, 9.65], [0.22, 8.04, 3.67], [9.7, 5.11, 1.98], [9.53, 5.88, 5.72], [1.9, 11.36, 1.2], [8.45, 8.56, 3.55], [10.98, 11.54, 3.3], [3.88, 1.83, 3.08], [5.19, 0.02, 0.25], [2.38, 11.59, 9.35]], "N": [[5.21, 4.18, 4.71], [10.04, 6.65, 3.64], [3.88, 6.67, 2.2], [4.73, 4.04, 8.05]], "O": [[10.07, 8.3, 9.78], [1.61, 4.65, 0.49], [9.88, 1.88, 9.69], [11.19, 3.38, 4.11], [6.1, 1.34, 4.04], [8.16, 3.73, 5.7], [1.21, 9.55, 5.16], [11.42, 0.15, 5.65], [4.83, 7.06, 8.15], [0.91, 2.23, 10.54], [8.83, 1.17, 4.0], [11.62, 0.84, 1.34], [2.53, 1.81, 1.15], [2.57, 3.88, 3.56], [9.01, 10.71, 2.4], [3.46, 5.45, 10.23], [7.27, 1.42, 7.89], [0.57, 11.36, 10.88], [7.5, 0.79, 1.15], [10.85, 7.9, 6.79], [7.76, 5.78, 0.33], [2.18, 2.5, 6.1], [10.62, 6.38, 0.34], [0.98, 7.86, 10.78], [10.64, 4.06, 6.92], [6.85, 10.4, 4.39], [4.33, 7.42, 4.97], [5.12, 2.21, 1.16], [5.32, 4.7, 0.31], [10.64, 3.17, 0.45], [7.38, 7.62, 9.88], [6.58, 7.53, 2.72], [9.8, 5.5, 9.72], [3.5, 10.55, 11.05], [9.73, 10.46, 7.6], [8.92, 8.67, 0.47], [6.49, 10.32, 1.71], [1.56, 6.33, 4.4], [10.42, 9.61, 4.58], [4.06, 10.37, 8.06], [4.65, 1.51, 6.91], [6.81, 3.32, 9.95], [4.37, 1.43, 10.02], [7.62, 5.68, 7.84], [3.12, 5.2, 6.25], [5.08, 7.49, 11.55], [2.16, 7.45, 8.1], [1.11, 10.56, 7.59], [6.91, 10.79, 10.74], [9.69, 11.36, 11.28], [1.2, 4.98, 8.45], [1.56, 0.71, 3.49], [7.85, 7.49, 5.67], [7.63, 3.99, 2.66], [0.37, 9.68, 1.94], [4.02, 10.6, 5.16], [3.99, 11.33, 2.22], [6.92, 10.02, 8.02]]}}, "density": {"method": "The volume that VASP's r²SCAN+rVV10 gave after the learned potential's quench.", "known_error": "It was 4% from the measured density (root mean square) in 45 oxide glasses and dense films.", "g_per_cm3": 6.85}, "thermal_conductivity": {"method": "Calculated by the harmonic theory of Allen and Feldman, in r²SCAN+rVV10 without spin, by our plane-wave PAW DFT code. That relaxed the cell's atoms again at its volume, to 0.003 eV/Å, and found its force constants by perturbation theory, at 500 eV and Γ. They were interpolated to 4×4×4 wavevectors, with the long-ranged forces of the Born charges. A mode's diffusivity sums its couplings to the others by the heat flux, and we gave that sum's delta function a Gaussian's standard deviation of 0.85 meV, which is four spacings of the lower half of the modes. The modes have Bose–Einstein statistics, and the structure is frozen at every temperature. Anharmonicity, the long free paths of sound waves, any electrons' heat and a film's interfaces are left out.", "known_error": "It usually reads low, and it failed its check on films. For about 55 bulk oxide glasses at room temperature, it gave a median 0.8 of the measured value, and 0.65 to 1.1 for eight in ten. About a quarter of those were measured as diffusivities, which we multiplied by our own heat capacities. For 19 oxide and nitride films the median was 0.8 too, but that range was 0.5 to 1.6, and it predicted the changes between one laboratory's films no better than assuming none. In–Zn and In–Ga–Zn oxides read 0.45 to 0.75, and no oxide of Hf or Zr could be checked. Other temperatures are nearly unchecked, and the cold values can be much lower still, as Si₃N₄'s was at 100 K.", "at_300_k_w_per_m_k": 0.707, "along_x_y_and_z_at_300_k_w_per_m_k": [0.759, 0.663, 0.699], "by_temperature_w_per_m_k": {"100 K": 0.401, "150 K": 0.528, "200 K": 0.613, "250 K": 0.669, "300 K": 0.707, "400 K": 0.751, "500 K": 0.775, "600 K": 0.788}}, "dielectric_response": {"method": "Perturbation theory in r²SCAN+rVV10 by our DFT code, on a shifted 2×2×2 mesh, with the ions' part from the harmonic modes at Γ. One soft mode can dominate that part in a cell.", "known_error": "These weren't themselves checked against measurements. In 356 oxide cells both constants were a median 2% above those of a method in VASP, whose static constant erred by about 25% against measured oxides. That one was 1.6 to 1.8 times too high for five of nine films with much La or Zr, and only 0.4 to 0.6 of the four highest measured constants, those of Nb₂O₅, SrTa₂O₆, LaLuO₃ and a bismuth borate.", "electronic_dielectric_constant": 4.34, "static_dielectric_constant": 23.7, "mean_born_charges_e": {"Hf": 4.55, "La": 4.09, "N": -3.06, "O": -2.63}}, "notes_on_the_results": {"remarks": ["1 of the 6 melts showed Bragg peaks at first, and ended amorphous only when cooled again, faster."]}, "run_times": ["r²SCAN+rVV10 relaxation, perturbation theory with a field and Allen–Feldman sums in our DFT code (101 atoms): 966 s on 16 vCPUs (AMD EPYC)."]}